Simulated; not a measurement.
{"formula": "Pd12In3Bi", "space_group": "P4/mmm", "property": "band gap", "method": {"name": "HSE06, without phonons or spin–orbit coupling", "program": "dft", "known_error": "In our tests HSE06 closed several narrow gaps, of up to 0.3 eV, and an optical one of 0.75 eV. A zero can also be false where the real crystal has a lower symmetry."}, "values": {"band_gap_eV": 0.0, "band_gap_with_spin_orbit_eV": null}, "structure": {"cell": {"a": 4.016, "c": 16.151}, "sites": [["Pd", "1a", 0, 0, 0], ["Pd", "1b", 0, 0, 0.5], ["Pd", "2g", 0, 0, 0.2483], ["Pd", "4i", 0, 0.5, 0.1233], ["Pd", "4i", 0, 0.5, 0.3704], ["In", "1c", 0.5, 0.5, 0], ["In", "2h", 0.5, 0.5, 0.2449], ["Bi", "1d", 0.5, 0.5, 0.5]], "relaxed_in": "r²SCAN", "starting_structure": "a calculated one from the Alexandria database"}, "ground_state": {"method": "r²SCAN", "program": "dft", "energy_above_hull_meV_per_atom": 19, "band_gap_eV": 0.0, "band_gap_with_spin_orbit_eV": 0.0, "magnetic_order": "none"}, "notes_on_the_results": {"notes": ["HSE06 with spin–orbit coupling wasn't run, since so plain a metal would have no gap with it either."]}, "run_times": {"this_property": ["HSE06 single point with band energies (16 atoms, 98 k-points, bands at 14 k-points): 42 s on 16 vCPUs (AMD EPYC)."]}}